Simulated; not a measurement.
{"material": "amorphous Ge₃₄Se₅₁Te₁₅", "nominal_atomic_percent": {"Ge": 34.0, "Se": 51.0, "Te": 15.0}, "how_its_cells_were_made": "A learned potential (a NEP) cooled 6 melts of about 100 atoms (starting temperature 1200 K) at 0.7 K/ps, under 0.3 GPa, and another, PET-MAD, annealed them. VASP, in r²SCAN+rVV10 without spin, then relaxed each glass's atoms and volume at 0 K. The melts were cooled under a load, which was chosen to bring six trial glasses near their measured densities. So fast a quench leaves more disorder than a real glass has, and the composition may really crystallise or unmix.", "cell": "Number 5 of 6. One cell's values scatter about the glass's.", "atoms_in_the_cell": {"Ge": 34, "Se": 51, "Te": 15}, "structure": {"method": "A learned potential's quench, last relaxed in r²SCAN+rVV10 by our DFT code.", "cubic_cell_side_angstrom": 14.593, "positions_angstrom": {"Ge": [[10.57, 12.92, 1.58], [6.54, 4.18, 2.66], [13.3, 4.91, 0.72], [5.57, 8.05, 10.54], [5.0, 14.52, 6.74], [0.28, 5.14, 6.15], [3.54, 13.83, 3.26], [8.37, 3.51, 5.6], [0.09, 13.28, 7.55], [2.05, 5.71, 9.67], [13.18, 7.06, 3.58], [5.16, 4.62, 11.32], [4.15, 2.13, 1.22], [1.93, 9.3, 14.49], [4.73, 12.12, 7.65], [13.3, 0.75, 9.16], [1.78, 8.94, 11.54], [8.0, 13.0, 9.21], [2.27, 1.47, 8.47], [13.01, 0.12, 14.16], [8.86, 10.51, 1.6], [2.16, 11.36, 1.97], [11.45, 10.52, 4.24], [2.49, 5.02, 7.31], [7.7, 7.89, 13.6], [10.79, 13.85, 11.5], [11.94, 3.89, 4.3], [10.94, 6.53, 12.9], [10.66, 8.67, 6.93], [5.59, 1.38, 9.97], [1.97, 9.91, 7.53], [0.87, 2.01, 14.56], [12.33, 10.15, 11.1], [9.33, 7.97, 10.13]], "Se": [[8.33, 9.36, 11.83], [13.51, 3.2, 5.94], [5.52, 13.59, 4.49], [12.62, 12.84, 12.71], [9.39, 6.71, 0.16], [7.29, 6.37, 3.17], [12.69, 14.51, 7.04], [9.92, 9.04, 3.14], [13.52, 9.25, 4.4], [10.16, 12.16, 9.93], [0.18, 10.2, 10.43], [10.84, 0.53, 0.62], [2.93, 9.08, 2.03], [8.44, 12.66, 2.58], [3.56, 6.49, 5.72], [11.96, 3.45, 1.96], [0.25, 2.63, 9.06], [12.35, 4.64, 13.13], [13.91, 1.83, 12.78], [8.38, 8.17, 8.02], [1.94, 14.54, 6.64], [0.64, 5.96, 3.94], [3.33, 10.23, 12.79], [11.4, 1.34, 10.48], [3.31, 0.45, 10.31], [11.54, 8.5, 9.39], [2.79, 4.27, 11.39], [3.09, 7.89, 9.81], [13.15, 7.22, 1.22], [0.99, 4.24, 0.74], [3.01, 11.49, 9.16], [1.13, 7.43, 13.27], [0.33, 10.98, 0.51], [0.04, 0.19, 1.3], [10.48, 11.17, 14.58], [2.83, 1.49, 3.11], [6.88, 11.13, 8.33], [12.25, 12.56, 3.22], [6.38, 2.75, 4.53], [3.92, 12.77, 1.17], [1.69, 12.49, 3.99], [3.75, 3.0, 7.37], [11.28, 6.13, 4.65], [0.01, 13.53, 9.93], [10.16, 2.32, 4.59], [3.06, 1.65, 13.77], [6.16, 2.67, 12.06], [4.38, 4.44, 1.69], [14.5, 11.14, 6.74], [10.59, 11.08, 6.36], [12.06, 8.61, 12.98]], "Te": [[6.46, 0.89, 1.06], [7.9, 2.64, 8.03], [7.9, 0.03, 7.07], [8.8, 0.01, 13.05], [6.63, 9.54, 0.71], [14.11, 6.1, 9.97], [9.44, 5.57, 10.99], [6.02, 5.69, 9.17], [14.1, 7.26, 7.47], [5.35, 6.71, 13.02], [6.64, 13.75, 11.32], [5.29, 8.11, 6.62], [4.12, 10.45, 5.61], [7.89, 6.1, 5.65], [7.95, 3.17, 0.73]]}}, "density": {"method": "The volume that VASP's r²SCAN+rVV10 gave after the learned potential's quench.", "known_error": "It was about 4% under the measured density in 32 chalcogenide glasses and films.", "g_per_cm3": 4.49}, "thermal_conductivity": {"method": "Calculated by the harmonic theory of Allen and Feldman, in r²SCAN+rVV10 without spin, by our plane-wave PAW DFT code. That relaxed the cell's atoms again at its volume, to 0.003 eV/Å, and found its force constants by perturbation theory, at 300 eV and Γ. They were interpolated to 4×4×4 wavevectors, with the long-ranged forces of the Born charges. A mode's diffusivity sums its couplings to the others by the heat flux, and we gave that sum's delta function a Gaussian's standard deviation of 0.38 meV, which is four spacings of the lower half of the modes. The modes have Bose–Einstein statistics, and the structure is frozen at every temperature. Anharmonicity, the long free paths of sound waves, any electrons' heat and a film's interfaces are left out.", "known_error": "It usually reads low, and it failed its check on changes. For about 35 chalcogenide glasses and films at room temperature, it gave a median of about 0.75 of the measured value, and 0.6 to 1.15 for eight in ten. Most bulk selenides read about 0.7, as did Ge₂Sb₂Te₅, the best-measured film, while one laboratory's films and two Te-rich glasses mostly read high. It followed the changes among bulk Ge–Ga–Se glasses, but among like tellurides it did worse than assuming none. Other temperatures are unchecked, and many such glasses soften or crystallise below 600 K.", "at_300_k_w_per_m_k": 0.14, "along_x_y_and_z_at_300_k_w_per_m_k": [0.142, 0.13, 0.147], "by_temperature_w_per_m_k": {"100 K": 0.125, "150 K": 0.133, "200 K": 0.137, "250 K": 0.138, "300 K": 0.14, "400 K": 0.141, "500 K": 0.141, "600 K": 0.141}}, "dielectric_response": {"method": "Perturbation theory in r²SCAN+rVV10 by our DFT code, on one shifted k-point, with the ions' part from the harmonic modes at Γ. One soft mode can dominate that part in a cell.", "known_error": "These weren't checked against measurements, and defect levels in a quenched cell's gap can inflate them. In 99 chalcogenide cells the electronic constant was a median 6% above that of a method in VASP, and the static one 9%.", "electronic_dielectric_constant": 8.13, "static_dielectric_constant": 11.4, "mean_born_charges_e": {"Ge": 2.3, "Se": -1.42, "Te": -0.37}}, "run_times": ["r²SCAN+rVV10 relaxation, perturbation theory with a field and Allen–Feldman sums in our DFT code (100 atoms): 1,015 s on 16 vCPUs (AMD EPYC)."]}